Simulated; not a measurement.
{"what": "the Al 2p and O 1s XPS lines at a defect", "defect": "Al in place of In", "passivant": "H", "place": "6.6 Å into the amorphous In₃GaZn₂O₈ from interface 1, amorphous In₃GaZn₂O₈ under amorphous Al₂O₃", "stack": "amorphous Al₂O₃ on amorphous In₃GaZn₂O₈", "model": "The clean cell has 270 atoms and is 11.0 × 11.0 Å in the plane. It repeats 15 Å of amorphous In₃GaZn₂O₈ and 12 Å of amorphous Al₂O₃, with no vacuum. The periodic stack has 15 Å of amorphous In₃GaZn₂O₈ and 12 Å of amorphous Al₂O₃, with two abrupt interfaces and no hydrogen. Both glasses were melted and quenched together, with walls to keep their cations from mixing, on the learned potential NEP89, and then annealed on the learned potential PET-MAD, while a restraint kept the layers from polarising along the normal. This one was chosen from 8 that r²SCAN relaxed, by their energies, gaps, built-in fields and odd coordinations. It was quenched as InGaZnO₄, and In then replaced half of the Ga, evenly in depth and on the sites with more neighbours. r²SCAN aged it by keeping whichever of 882 local disturbances lowered it, and relaxed its atoms and its period at a fixed area. The glass rearranged on that replacement, with atoms moving by up to 2.1 Å, so a site may have other neighbours than in the InGaZnO₄ stack. It is one model of many possible local structures.", "method": "XPS binding energies by ΔSCF in VASP 6.6.1, with plane waves to 420 eV and PAW potentials, in the screened hybrid HSE06, the meta-GGA r²SCAN and the GGA PBEsol, each self-consistent. A binding energy is the total energy with one core electron taken from one atom, less the ground state's, with the atoms held. The valence electrons relax about the hole. The hole is spherical and has no spin, and the other core electrons are frozen, so there are no multiplets, spin–orbit splittings, satellites or widths. The structures were relaxed beforehand in our DFT code's HSE06. The runs have the one k-point (¼, ¼, ¼). The electron leaves the cell, and the hole's periodic images are removed by this study's own solution of Komsa and Pasquarello's model, with the layers' calculated optical permittivities. That leaves a lone hole at its nearest interface, with the thick layer on each side going on for ever, and with any layer of under 8.5 Å between them as it is. No layer has free carriers. The defect has the lowest form that a search found near its site, from starts that were built by rule or proposed by learned potentials. It's named as it was built, and its bonds show what it became. Only a few of the added and near atoms have a hole. Most near ones were picked for a bond to an added atom or for the largest change of their potential in our DFT code, so they aren't typical. Each charge has the spin that a search for lower electronic states found in our DFT code, and keeps it with the hole. Of the charges that stayed at the defect, those given are up to three that HSE06 has lowest as the Fermi level crosses the upper half of the gap of amorphous In₃GaZn₂O₈, with the one at its top, and the neutral one of a bare O vacancy. None under −4 was tried, and those over +4 only for some impurities and added protons. The defect's own images are removed by that model too, with static permittivities, and its cell is lined up with the clean stack at the far atoms. The PAW files are Al_GW, Ga_d, H, In_d, O and Zn. VASP's warning from BRMIX comes once, as a charged cell's run starts from neutral atoms' densities, and is harmless there. Where mixing didn't settle, a run went on by direct minimisation, and any error from FEXCP is that first try's.", "known_errors": "Against measurements, this study's HSE06 values (r²SCAN's at metals) were off on average by 0.32 eV (28.4%) in 55 shifts of atoms at interfaces or defects (with the right sign in 50 of the 51 of 0.3 eV or more), 0.33 eV (12.1%) in 16 shifts between layers (with the right sign in 16 of the 16 of 0.3 eV or more) and 0.42 eV (42% of a typical shift of 1 eV) in 38 lines counted from another element's or from a metal's Fermi level. Our marks are 25% with nine right signs in ten for each of the first two groups, and 0.5 eV for the third. By those, the first misses. Without GeO₂'s values, whose miss led us to change Ge's PAW file, the first group was 0.29 eV (26.6%) off, and the first misses. 49 more measured values have no calculated one. A measured peak's assignment to a bonding is itself often inferred, and some were measured on another shell, as Ga's and Ge's 3d. Of the shifts in the first two groups, O's 12 were 0.50 eV (32.1%) off. As a test of the frozen core, HSE06's shifts between gas molecules were set against all-electron ΔSCF in PySCF: Al 2p was, on average over 2 shifts, 0.15 eV (12%) off; O 1s was, on average over 15 shifts, 0.02 eV (1%) off. In r²SCAN, a cell of twice the area moved six shifts in three clean stacks by up to 0.04 eV (4% of a shift of 1 eV), and a 4 × 4 mesh of k-points by up to 0.01. A shift between two layers includes this model's interface dipole. Its error can only be judged from the band offsets, which have the functional's own error too. Over this study's defects the size checks average 0.02, 0.03 and 0.07 eV at charges 0, ±1 and ±2 (about 9, 3 and 6% of the initial-state changes), though far-reaching forms have none. At ±3 and ±4, where few have one, the correction for the defect's images averages 0.4 eV (25%). No higher charge has one, so those are the least sure. ", "conventions": "A shift is positive where the binding energy is higher, and counts from a layer's mean line in the clean stack: Al 2p and O 1s from that of the amorphous Al₂O₃ and O 1s from that of the amorphous In₃GaZn₂O₈. A mean line is that of the layer's regular inner atoms, with their mean initial state and the mean screening of up to three of them. A shift's initial-state part is that of the core's Kohn–Sham level in the ground state, and its final-state part is the rest, which comes from how the hole is screened. Where both layers have an element, each atom's shift counts from the layer in which it lies. No shift between the two layers is given, since this model's interface dipole is probably far from a real stack's. Each binding energy is calculated as a difference from the same line in a gas, and put on an absolute scale by the measured Al 2p at 79.33 eV in Al(C₅H₇O₂)₃ (as given in Schaaf, Lawrence Berkeley Laboratory preprint LBL-4176, 1975, on an old scale that is probably about 0.2 eV low) and O 1s at 539.9 eV in H₂O (as given in Huang, J. Chem. Theory Comput., 20, 7990, 2024). A shift uses no measured value. The valence edge of amorphous In₃GaZn₂O₈ is its bulk's, at the layer's middle in the clean stack, in each functional's own bands, and a crystal's includes spin–orbit coupling. Its distance from this cell's last filled level is our DFT code's, with r²SCAN's for PBEsol. A measurement from the Fermi level is higher by that level's height over the edge. An IAO charge is an atom's charge in our DFT code's intrinsic atomic orbitals, in HSE06, without the hole. Atoms keep their numbers in the clean stack. A depth counts from the plane that divides two layers, which an interface's own atoms can lie on either side of. Interface 1 is amorphous In₃GaZn₂O₈ under amorphous Al₂O₃. Interface 2 is amorphous In₃GaZn₂O₈ over amorphous Al₂O₃. Added atoms follow the last. A change is an atom's binding energy with the defect, less its own in the clean stack. Places in Å count from the defect's centre, with z across the layers.", "mean_lines_of_the_clean_stack": [{"line": "O 1s", "layer": "amorphous In₃GaZn₂O₈", "inner_atoms": 47, "of_which_a_hole_counts_in_the_mean": 3, "shift_eV": "the zero", "O 1s binding energy from the valence edge of amorphous In₃GaZn₂O₈, eV": {"HSE06": 527.79, "r²SCAN": 528.61, "PBEsol": 528.94}, "standard_deviation_of_their_initial_state_shifts_in_PBEsol_eV": 0.36, "slope_of_the_layer's_initial_state_shifts_along_z_in_PBEsol_eV_per_nm": 0.07, "part of the line that is screening by the other layers, in the continuum model, eV": 0.03}, {"line": "Al 2p", "layer": "amorphous Al₂O₃", "inner_atoms": 25, "of_which_a_hole_counts_in_the_mean": 3, "shift_eV": "the zero", "Al 2p binding energy on a scale that puts the mean O 1s line of the amorphous Al₂O₃ at 531 eV, eV": {"HSE06": 74.49, "r²SCAN": 74.42, "PBEsol": 74.34}, "standard_deviation_of_their_initial_state_shifts_in_PBEsol_eV": 0.36, "slope_of_the_layer's_initial_state_shifts_along_z_in_PBEsol_eV_per_nm": 0.36, "part of the line that is screening by the other layers, in the continuum model, eV": -0.06}, {"line": "O 1s", "layer": "amorphous Al₂O₃", "inner_atoms": 37, "of_which_a_hole_counts_in_the_mean": 3, "shift_eV": "the zero", "standard_deviation_of_their_initial_state_shifts_in_PBEsol_eV": 0.4, "slope_of_the_layer's_initial_state_shifts_along_z_in_PBEsol_eV_per_nm": 0.36, "part of the line that is screening by the other layers, in the continuum model, eV": -0.06}], "the_same_atoms_in_the_clean_stack": [{"atom": "O110", "place": "6.7 Å into the amorphous In₃GaZn₂O₈ from interface 1", "bonds_angstrom": {"In21": 2.073, "In38": 2.084, "In29": 2.146}, "bond_angles_degrees": [99, 116, 134], "iao_charge": -0.83, "O 1s shift, eV": {"HSE06": -0.28, "r²SCAN": -0.28, "PBEsol": -0.32}, "parts_of_PBEsol's_shift_eV": {"initial_state": -0.24, "final_state": -0.08}}, {"atom": "O195", "place": "6.3 Å into the amorphous In₃GaZn₂O₈ from interface 2", "bonds_angstrom": {"Zn50": 1.931, "In24": 2.022, "In34": 2.105}, "bond_angles_degrees": [102, 119, 137], "iao_charge": -0.98, "O 1s shift, eV": {"HSE06": -0.43, "r²SCAN": -0.4, "PBEsol": -0.4}, "parts_of_PBEsol's_shift_eV": {"initial_state": -0.38, "final_state": -0.02}}], "with_the_defect": [{"charge": "+1", "net_spin_moment_mu_B": 0, "place": "6.9 Å into the amorphous In₃GaZn₂O₈ from interface 1", "new_bonds_angstrom": {"In37–O64": 2.49, "In38–O138": 2.48, "O64–Al271": 1.92, "O104–Al271": 1.97, "O110–Al271": 2.23, "O110–H272": 1.0, "O245–Al271": 1.93, "O261–Al271": 1.84, "O263–Al271": 1.96}, "atoms_with_a_hole": [{"atom": "Al271", "which": "added", "place": "6.5 Å into the amorphous In₃GaZn₂O₈ from interface 1", "bonds_angstrom": {"O261": 1.84, "O64": 1.915, "O245": 1.927, "O263": 1.961, "O104": 1.971, "O110": 2.235}, "iao_charge": 1.17, "Al 2p binding energy from the valence edge of amorphous In₃GaZn₂O₈, eV": {"HSE06": 72.08, "r²SCAN": 72.86, "PBEsol": 72.99}}, {"atom": "O110", "which": "bonded to the added H and Al", "place": "6.7 Å into the amorphous In₃GaZn₂O₈ from interface 1", "bonds_angstrom": {"H272": 1.0, "In21": 2.181, "Al271": 2.235, "In38": 2.301}, "iao_charge": -0.74, "O 1s shift, eV": {"HSE06": 1.56, "r²SCAN": 1.56, "PBEsol": 1.35}, "parts_of_PBEsol's_shift_eV": {"initial_state": 0.82, "final_state": 0.53}, "change_eV": {"HSE06": 1.84, "r²SCAN": 1.84, "PBEsol": 1.67}, "parts_of_PBEsol's_change_eV": {"initial_state": 1.06, "final_state": 0.61}}, {"atom": "O195", "which": "2.8 Å from the defect's centre", "place": "6.5 Å into the amorphous In₃GaZn₂O₈ from interface 2", "bonds_angstrom": {"Zn50": 1.945, "In24": 2.054, "In34": 2.188}, "bond_angles_degrees": [100, 118, 135], "iao_charge": -0.97, "O 1s shift, eV": {"HSE06": 0.18, "r²SCAN": 0.18, "PBEsol": 0.16}, "parts_of_PBEsol's_shift_eV": {"initial_state": 0.16, "final_state": 0.0}, "change_eV": {"HSE06": 0.6, "r²SCAN": 0.59, "PBEsol": 0.56}, "parts_of_PBEsol's_change_eV": {"initial_state": 0.54, "final_state": 0.02}}], "near_atoms_angstrom": {"O110": [0.67, -0.78, 0.18], "Al271": [-0.05, 1.33, 0.37], "H272": [0.05, -1.33, -0.37], "O263": [-1.87, 0.76, -0.06], "O104": [-0.32, 0.72, 2.23], "O64": [0.09, 1.85, -1.47], "O261": [1.73, 1.73, 0.63], "In38": [0.1, -1.31, 2.35], "O195": [-0.93, -2.34, -1.21], "In24": [-2.54, -1.24, -0.55], "In21": [2.53, -1.13, -0.9], "O132": [-2.04, -1.48, 1.56], "Zn60": [-1.94, 1.91, -1.66], "O245": [-0.5, 3.06, 1.09], "In10": [-2.47, 0.57, 2.12], "O231": [-0.29, -0.63, -3.51], "In37": [2.51, 2.43, -1.23], "In34": [0.03, -2.64, -3.15], "Zn50": [-0.61, -4.07, -0.39]}, "PBEsol's initial-state changes of the near atoms' lines, with no hole, eV": {"O110 1s": 1.06, "O263 1s": 0.12, "O104 1s": 0.2, "O64 1s": -0.02, "O261 1s": -0.09, "In38 3d": 0.46, "O195 1s": 0.54, "In24 3d": 0.42, "In21 3d": 0.39, "O132 1s": 0.23, "Zn60 2p": 0.25, "O245 1s": 0.13, "In10 3d": 0.26, "O231 1s": 0.29, "In37 3d": 0.12, "In34 3d": 0.35, "Zn50 2p": 0.25}}], "agreement_of_the_functionals_on_the_changes": {"margin": 0.1, "all methods": {"on_each_atom's_sign": {"agree": 2, "disagree": 0}, "on_each_pair's_order": {"agree": 1, "disagree": 0}}, "r²SCAN against HSE06": {"on_each_atom's_sign": {"agree": 2, "disagree": 0}, "on_each_pair's_order": {"agree": 1, "disagree": 0}, "mean_difference": -0.005, "mean_absolute_difference_as_percent_of_the_mean_size": 0.4, "mean_absolute_difference_in_changes_between_atoms_as_percent_of_their_mean_size": 0.8}, "PBEsol against HSE06": {"on_each_atom's_sign": {"agree": 2, "disagree": 0}, "on_each_pair's_order": {"agree": 1, "disagree": 0}, "mean_difference": -0.105, "mean_absolute_difference_as_percent_of_the_mean_size": 8.6, "mean_absolute_difference_in_changes_between_atoms_as_percent_of_their_mean_size": 10.5}}, "median minutes for one hole on 32 CPUs, with each functional starting from the last one's orbitals": {"PBEsol": 5.6, "r²SCAN": 5.9, "HSE06": 57.6}, "run_times": ["single points of the ground state in VASP, in PBEsol, then r²SCAN, then HSE06, 2 runs (270 to 271 atoms): 5,388 to 10,107 s each on 32 vCPUs (AMD EPYC).", "single points with a core hole in VASP, in PBEsol, then r²SCAN, then HSE06, 13 runs (270 to 271 atoms): 2,311 to 4,992 s each on 32 vCPUs (AMD EPYC, Intel Xeon)."]}